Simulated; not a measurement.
{"formula": "Y5ScN6", "space_group": "C2/m", "property": "band gap under pressure", "method": {"name": "r²SCAN, from cells of slightly less and more volume with the shape and atoms relaxed, at 0 K", "program": "dft", "known_error": "In our tests of r²SCAN on nine mostly stiff crystals without moments, the gap's dE/d ln V was on average 1.0 eV from the measured one and its dE/dP 7 meV per GPa, though a soft crystal's error per GPa can be many times that."}, "structure": {"cell": {"a": 5.923, "b": 10.26, "c": 5.92, "beta": 109.47}, "sites": [["Y", "2a", 0, 0, 0], ["Y", "4g", 0, 0.335, 0], ["Y", "4h", 0, 0.1669, 0.5], ["Sc", "2d", 0, 0.5, 0.5], ["N", "4i", 0.2568, 0, 0.7452], ["N", "8j", 0.2443, 0.3375, 0.7455]], "relaxed_in": "r²SCAN", "starting_structure": "a calculated one from the Alexandria database"}, "values": {"gap_slope_with_pressure_meV_per_GPa": -9.8, "gap_slope_with_log_volume_eV": 1.7, "least_direct_gap_slope_with_log_volume_eV": 2.49, "hydrostatic_bulk_modulus_GPa": 174}, "ground_state": {"method": "r²SCAN", "program": "dft", "energy_above_hull_meV_per_atom": 35, "band_gap_eV": 0.54, "magnetic_order": "none"}, "notes_on_the_results": {"notes": ["With 2% less and more volume (steps of 0.02 in ln V), and the shape and atoms relaxed, the pressure changes by +3.63 and −3.34 GPa, which is a bulk modulus of 174 GPa. Each 1% of volume changes a by 0.33%, b by 0.34% and c by 0.33%, and the angles too.", "The r²SCAN gap changes by −35 meV when squeezed and by +33 meV when stretched, so dE/d ln V is 1.70 eV and dE/dP is −9.8 meV per GPa.", "The least direct gap changes by −52 meV when squeezed and by +48 meV when stretched, so its dE/d ln V is 2.49 eV and its dE/dP is −14.3 meV per GPa.", "The remaining notes are on the crystal's structure and ground state.", "At its size, the gap in r²SCAN is typically 20 to 40% too narrow, by our tests, and can be under half the real one."]}, "run_times": {"this_property": ["r²SCAN relaxation in a fixed cell, 7 runs (12 atoms, 240 k-points): from 8 s (1 step) to 13 s (3 steps) on 16 vCPUs (AMD EPYC), summing to 74 s.", "r²SCAN single point with band energies, 3 runs (12 atoms, 135 k-points, bands at 75 k-points): 4 to 26 s each on 16 vCPUs, summing to 38 s.", "Together these used 30 vCPU-minutes."]}}